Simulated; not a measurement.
{"material": "amorphous SiO₂/largely crystalline HfO₂ with an oxide layer of 75% B and 25% Pm", "family": "dipole layers between amorphous silica and largely crystalline hafnia", "design": {"dopant": "B", "codopant": "Pm", "share": 25}, "added_cations_1e14_per_cm2": {"B": 5.44, "Pm": 1.81}, "method": "Learned potentials made this structure. NEP89 quenched the two films, and PET-MAD relaxed them, and then, with every mass set to 25 u, melted the middle of the stack at 5000 K, held it at 3200 K for 4.5 ps, cooled it to 1400 K in 9 ps and then to 100 K, and relaxed it. r²SCAN in our DFT code at 500 eV (PAW, Γ point, dipole correction) then relaxed it for up to 12 steps, towards 0.12 eV/Å. Atoms tagged 0 stayed where the potentials put them, and those tagged 2 moved as one body. The undoped stacks' and crystalline oxides' values were calculated beforehand in our DFT code, with the same PAW files. A threshold shift is the vacuum step of a blank, which is the same stack with a layer of HfO₂, less this stack's. The learned potential is poor for open 4f shells, so it melted La in place of Pm, and only the DFT relaxation tells the two apart. There Pm is trivalent, with its 4f electrons held in the core, so their levels are left out of the gap.", "check_against_measurements": "This method missed its check: for six elements, differences between mean shifts were 0.32 V off, where 0.25 was allowed and predicting no change gives 0.44. That supports a large change's direction, and not its size. The other quantities are unchecked. No measured shift was compared for B. No measured shift was compared for Pm.", "limits": "There is no silicon channel, gate metal or fixed charge, and the layer was put at the interface by hand. The potentials have no explicit long-range electrostatics. PET-MAD's energies favour large dipoles more than r²SCAN's do, so it probably exaggerates differences between layers. The slab's free faces can set its gap. The melt's height is fixed by an assumed volume for each oxide, which the added thickness mostly repeats.", "note": "This is one small glass. Its step scatters from glass to glass by 0.6 to 1.2 V, depending on the layer, so only the mean of many is a prediction. A state's shares are as our DFT code divides it among the atoms, and another division would give other shares.", "caution": "Some of these results are doubtful; see the notes after them.", "zero_of_the_shifts": "The blank only adds HfO₂ to HfO₂, which should shift nothing, yet its vacuum step lies 0.26 ± 0.05 V from that of the stack with no layer, for an unknown cause. So the zero of these shifts is unsure by about that much, and those from the blank were mostly more negative than the measured ones.", "threshold_shift_of_all_cells_V": {"mean": -0.311, "standard_error": 0.077, "cells": 128, "mean_from_the_stack_with_no_layer": -0.047}, "r2SCAN": {"vacuum_step_hafnia_less_silica_eV": -0.411, "slab_gap_eV": 3.866, "highest_filled_state_shares": {"Si": 0.0, "O": 0.94, "Hf": 0.03, "B": 0.01, "Pm": 0.01}, "lowest_empty_state_shares": {"Si": 0.36, "O": 0.59, "Hf": 0.03, "B": 0.01, "Pm": 0.01}, "threshold_shift_V": -1.611, "largest_force_left_eV_per_angstrom": 0.089, "dopants": {"B": {"effective_coordination_number": 3.14, "oxygen_bond_angstrom": 1.396, "share_of_its_oxygens_on_Si": 0.31, "share_of_its_oxygens_on_Hf": 0.5}, "Pm": {"effective_coordination_number": 4.75, "oxygen_bond_angstrom": 2.337, "share_of_its_oxygens_on_Si": 0.1, "share_of_its_oxygens_on_Hf": 0.8}}, "Si_O_Si_bridges": 44, "oxygens_on_one_Si": 7, "O_O_bonds": 0}, "structure_from_the_learned_potentials": {"cell_angstrom": [10.5, 10.5, 29.0], "elements": "Si O Si O Si O Si Si O O O Si O Si O O O Si O O O O Si O Si O O O O Si O O O O O O Si Si Si Si Si O O O O O Si O O O O O O O O O Si O O O Si Si O O O Si O Si O O Si Si O O Hf Hf O O Hf O Hf O O O O Hf Hf O Hf O Hf O O Hf O O O O O Hf O Hf O O O O Hf O O O O Hf O O Hf O O Hf Hf O O Hf O Hf Hf O Hf O O O Hf O O O Hf O O O O O O Hf Hf O O B O O B B O O B O B O Pm O O O Pm B O O", "tags": "01010000111111011111110110011001001011101000011110000010000101001101001012122112212112211222111221112121111122121111221112221212122122122212122211111111111111111111", "positions_angstrom": [[3.743, 9.258, 7.394], [5.52, 3.174, 11.143], [0.996, 9.025, 6.552], [3.904, 1.188, 11.181], [5.669, 6.847, 7.56], [3.729, 0.395, 7.607], [1.188, 6.043, 6.233], [9.689, 3.949, 6.002], [9.842, 8.819, 12.256], [2.049, 7.791, 13.081], [8.065, 3.262, 12.393], [8.718, 1.113, 9.373], [1.784, 7.44, 10.456], [1.386, 4.092, 11.124], [6.398, 7.084, 8.985], [7.284, 9.197, 12.72], [4.017, 1.605, 16.031], [6.782, 4.073, 11.667], [0.403, 4.557, 9.943], [8.93, 10.231, 10.183], [6.204, 5.16, 12.723], [1.745, 5.365, 12.06], [3.985, 4.706, 6.354], [0.373, 3.222, 12.081], [4.097, 0.414, 12.615], [5.349, 4.508, 5.428], [6.988, 3.467, 7.262], [8.998, 2.404, 10.282], [2.647, 10.358, 13.333], [10.188, 5.199, 8.667], [9.614, 4.097, 7.629], [1.466, 8.927, 15.459], [8.946, 6.193, 8.952], [3.477, 3.138, 6.593], [4.016, 6.56, 11.858], [4.702, 2.614, 8.674], [5.031, 6.219, 13.108], [8.433, 8.008, 12.552], [4.232, 2.6, 10.331], [4.295, 1.884, 7.29], [9.426, 2.484, 11.83], [2.595, 9.152, 6.245], [4.532, 5.652, 7.605], [8.241, 4.316, 5.296], [0.747, 9.041, 8.163], [2.789, 3.416, 10.562], [2.415, 6.811, 11.81], [7.982, 7.284, 11.153], [8.591, 2.597, 15.681], [8.18, 1.117, 6.258], [0.695, 7.567, 5.886], [9.844, 1.242, 8.267], [0.072, 10.287, 6.064], [0.232, 5.026, 5.415], [1.068, 9.886, 10.562], [2.716, 5.594, 5.829], [6.854, 4.629, 6.111], [5.634, 1.477, 6.478], [7.288, 1.22, 8.669], [9.868, 0.945, 12.243], [9.772, 1.103, 6.616], [10.101, 10.101, 11.311], [5.046, 8.304, 7.057], [3.22, 8.6, 8.787], [7.258, 4.896, 10.361], [7.618, 6.397, 9.861], [6.85, 6.189, 6.621], [1.705, 8.767, 9.483], [0.929, 5.877, 7.844], [10.278, 2.436, 5.818], [2.013, 9.056, 14.021], [7.044, 1.832, 7.173], [1.772, 10.411, 17.765], [3.03, 3.11, 21.691], [5.368, 1.357, 17.843], [1.781, 6.602, 23.277], [5.884, 4.857, 23.701], [4.644, 3.424, 14.639], [2.914, 10.205, 19.52], [0.635, 4.853, 23.704], [1.782, 3.105, 23.277], [4.22, 1.352, 19.986], [8.279, 3.104, 21.692], [6.872, 8.397, 19.957], [6.622, 1.532, 16.326], [9.693, 8.352, 22.173], [7.031, 3.105, 23.278], [6.928, 4.607, 19.227], [3.019, 3.185, 19.6], [0.637, 8.353, 23.698], [4.444, 8.357, 22.173], [5.558, 10.106, 21.888], [4.173, 4.968, 19.963], [5.259, 5.126, 17.991], [4.152, 6.866, 18.116], [0.637, 1.355, 23.7], [8.278, 6.608, 21.691], [8.533, 0.182, 15.912], [9.546, 3.065, 18.261], [5.539, 8.359, 18.521], [3.078, 4.858, 23.65], [8.096, 6.569, 19.522], [0.307, 6.601, 21.888], [4.634, 3.14, 18.267], [4.149, 8.423, 20.078], [1.258, 6.652, 17.833], [8.294, 9.971, 19.566], [9.359, 8.229, 19.98], [0.309, 3.105, 21.887], [3.028, 10.104, 21.69], [1.671, 8.522, 19.414], [9.694, 4.853, 22.174], [1.654, 4.945, 19.798], [7.004, 1.374, 19.128], [0.38, 1.408, 18.364], [10.325, 4.244, 16.07], [8.328, 1.358, 23.649], [1.78, 10.103, 23.275], [0.664, 8.68, 17.506], [1.72, 1.433, 19.845], [1.71, 3.225, 17.983], [9.694, 1.355, 22.174], [5.886, 1.355, 23.703], [7.03, 6.606, 23.276], [8.104, 3.03, 19.632], [3.079, 8.355, 23.648], [2.674, 6.719, 19.524], [3.078, 1.357, 23.643], [6.689, 6.764, 17.911], [8.325, 4.856, 23.646], [4.444, 4.856, 22.174], [9.42, 4.895, 20.075], [8.329, 8.356, 23.65], [8.278, 10.106, 21.692], [0.222, 4.87, 18.349], [5.558, 3.105, 21.889], [3.029, 6.605, 21.691], [5.887, 8.358, 23.7], [3.747, 4.758, 16.501], [0.305, 10.104, 21.888], [9.213, 8.455, 16.507], [4.446, 1.355, 22.172], [7.032, 10.105, 23.279], [5.558, 6.607, 21.886], [7.327, 9.505, 17.653], [8.378, 9.54, 16.692], [6.024, 4.974, 16.027], [8.605, 7.034, 13.79], [5.988, 8.828, 12.855], [4.719, 4.732, 15.398], [0.311, 1.898, 16.247], [4.265, 5.719, 14.41], [7.913, 1.412, 15.973], [9.842, 10.138, 18.241], [4.598, 2.079, 14.891], [9.182, 6.108, 17.895], [2.209, 3.316, 15.718], [9.429, 1.289, 20.079], [4.494, 10.05, 18.066], [4.953, 9.578, 12.356], [8.187, 6.088, 15.81], [9.884, 2.908, 16.059], [4.802, 1.278, 13.76], [5.718, 7.644, 13.488]]}, "structure_after_r2SCAN": {"cell_angstrom": [10.5, 10.5, 29.0], "elements": "Si O Si O Si O Si Si O O O Si O Si O O O Si O O O O Si O Si O O O O Si O O O O O O Si Si Si Si Si O O O O O Si O O O O O O O O O Si O O O Si Si O O O Si O Si O O Si Si O O Hf Hf O O Hf O Hf O O O O Hf Hf O Hf O Hf O O Hf O O O O O Hf O Hf O O O O Hf O O O O Hf O O Hf O O Hf Hf O O Hf O Hf Hf O Hf O O O Hf O O O Hf O O O O O O Hf Hf O O B O O B B O O B O B O Pm O O O Pm B O O", "tags": "01010000111111011111110110011001001011101000011110000010000101001101001012122112212112211222111221112121111122121111221112221212122122122212122211111111111111111111", "positions_angstrom": [[3.743, 9.258, 7.394], [5.527, 3.156, 11.098], [0.996, 9.025, 6.552], [3.903, 1.122, 10.989], [5.669, 6.847, 7.56], [3.729, 0.395, 7.607], [1.188, 6.043, 6.233], [9.689, 3.949, 6.002], [9.946, 8.852, 12.201], [2.096, 7.773, 12.933], [8.053, 3.287, 12.331], [8.72, 1.131, 9.375], [1.685, 7.421, 10.365], [1.412, 4.087, 11.085], [6.398, 7.084, 8.985], [7.418, 9.274, 12.695], [3.492, 1.958, 15.622], [6.766, 4.082, 11.613], [0.404, 4.532, 9.924], [8.95, 10.253, 10.177], [6.153, 5.206, 12.612], [1.849, 5.36, 11.974], [3.985, 4.706, 6.354], [0.384, 3.281, 12.095], [4.071, 0.429, 12.465], [5.349, 4.508, 5.428], [6.988, 3.467, 7.262], [9.033, 2.427, 10.264], [2.628, 10.32, 13.087], [10.188, 5.199, 8.667], [9.614, 4.097, 7.629], [1.101, 9.057, 15.098], [8.946, 6.193, 8.952], [3.477, 3.138, 6.593], [4.072, 6.709, 11.495], [4.702, 2.614, 8.674], [5.009, 6.352, 12.804], [8.516, 8.052, 12.456], [4.236, 2.582, 10.295], [4.295, 1.884, 7.29], [9.438, 2.519, 11.819], [2.595, 9.152, 6.245], [4.532, 5.652, 7.605], [8.241, 4.316, 5.296], [0.747, 9.041, 8.163], [2.785, 3.38, 10.523], [2.454, 6.824, 11.664], [7.996, 7.415, 11.041], [8.15, 3.046, 15.163], [8.18, 1.117, 6.258], [0.695, 7.567, 5.886], [9.844, 1.242, 8.267], [0.072, 10.287, 6.064], [0.232, 5.026, 5.415], [1.114, 9.941, 10.515], [2.716, 5.594, 5.829], [6.854, 4.629, 6.111], [5.634, 1.477, 6.478], [7.288, 1.22, 8.669], [9.925, 0.99, 12.205], [9.772, 1.103, 6.616], [10.151, 10.154, 11.273], [5.046, 8.304, 7.057], [3.22, 8.6, 8.787], [7.267, 4.924, 10.331], [7.626, 6.426, 9.846], [6.85, 6.189, 6.621], [1.702, 8.782, 9.466], [0.929, 5.877, 7.844], [10.278, 2.436, 5.818], [1.854, 9.089, 13.762], [7.044, 1.832, 7.173], [1.262, 10.713, 17.214], [2.643, 3.501, 21.07], [4.947, 1.701, 17.358], [1.394, 6.992, 22.656], [5.497, 5.247, 23.08], [4.136, 3.669, 14.139], [2.488, 10.544, 18.912], [0.248, 5.243, 23.082], [1.395, 3.495, 22.656], [3.84, 1.686, 19.37], [7.892, 3.494, 21.07], [6.488, 8.773, 19.325], [6.15, 2.019, 15.797], [9.306, 8.743, 21.552], [6.644, 3.495, 22.656], [6.561, 4.993, 18.624], [2.61, 3.553, 18.995], [0.25, 8.743, 23.076], [4.057, 8.747, 21.552], [5.172, 10.496, 21.266], [3.79, 5.372, 19.359], [4.856, 5.488, 17.457], [3.753, 7.24, 17.491], [0.25, 1.745, 23.079], [7.891, 6.998, 21.069], [8.022, 0.624, 15.288], [9.135, 3.452, 17.632], [5.142, 8.724, 17.884], [2.691, 5.248, 23.028], [7.716, 6.972, 18.893], [-0.08, 6.991, 21.266], [4.272, 3.504, 17.758], [3.767, 8.788, 19.46], [0.859, 7.009, 17.321], [7.839, 10.397, 18.948], [9.001, 8.62, 19.244], [-0.078, 3.495, 21.266], [2.641, 10.494, 21.068], [1.259, 8.878, 18.903], [9.307, 5.243, 21.553], [1.29, 5.282, 19.218], [6.623, 1.736, 18.582], [-0.026, 1.781, 17.76], [9.93, 4.625, 15.487], [7.942, 1.748, 23.028], [1.393, 10.493, 22.653], [0.103, 8.994, 17.059], [1.345, 1.816, 19.222], [1.302, 3.59, 17.378], [9.307, 1.746, 21.552], [5.499, 1.745, 23.081], [6.643, 6.996, 22.655], [7.729, 3.418, 19.028], [2.692, 8.745, 23.026], [2.293, 7.093, 18.928], [2.691, 1.747, 23.021], [6.302, 7.115, 17.281], [7.938, 5.246, 23.024], [4.057, 5.246, 21.553], [9.044, 5.275, 19.458], [7.942, 8.746, 23.028], [7.891, 10.497, 21.07], [-0.141, 5.237, 17.774], [5.171, 3.496, 21.267], [2.642, 6.996, 21.069], [5.5, 8.748, 23.079], [3.316, 5.051, 15.995], [-0.082, 10.494, 21.266], [8.734, 8.89, 15.924], [4.059, 1.745, 21.55], [6.645, 10.496, 22.657], [5.17, 6.997, 21.265], [6.826, 9.94, 17.024], [7.904, 9.971, 16.079], [5.636, 5.122, 15.546], [8.68, 6.948, 13.551], [6.113, 8.921, 12.754], [4.312, 4.959, 14.938], [-0.106, 2.28, 15.629], [4.002, 5.987, 13.963], [7.432, 1.861, 15.411], [9.319, 10.606, 17.604], [4.192, 2.35, 14.52], [8.826, 6.495, 17.289], [1.798, 3.643, 15.176], [9.056, 1.703, 19.473], [4.044, 10.393, 17.458], [5.094, 9.707, 12.307], [7.783, 6.098, 15.364], [9.475, 3.298, 15.493], [4.62, 1.457, 13.543], [5.822, 7.678, 13.265]]}, "notes_on_the_results": {"known_limit": "Where our DFT code holds a lanthanide's 4f shell in the core, it uses pslibrary's PAW files with an added f projector. That projector was set by agreement with VASP, so a repeat in VASP isn't wholly independent. "}, "run_times": ["melt and quench of 2 cells with the learned potential PET-MAD, 64 runs (164 atoms): 3,337 to 7,454 s each on 4 vCPUs (AMD EPYC).", "r²SCAN relaxation in our DFT code, 128 runs (164 atoms): 127 to 736 s each on 16 vCPUs (AMD EPYC, Intel Xeon).", "HSE06 single point in our DFT code, 4 runs (164 atoms): 388 to 731 s each on 16 vCPUs (AMD EPYC, Intel Xeon)."]}